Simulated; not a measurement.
{"formula": "HfZrTi2N4", "space_group": "P2/m", "property": "Bader charges", "method": {"name": "r²SCAN, with Bader's analysis of the density", "program": "our DFT code", "known_error": "In our tests on over 100 crystals, our DFT code's and VASP's mean charges of an element differed by 0.01 e in the median, and by about 0.3 e at most, in perchlorates, where our DFT code's match a calculation with all the electrons."}, "notes": ["A Bader charge is not an oxidation state: in a salt it's usually smaller, and in an alloy it also counts how the atoms share the space.", "Our own script averages the atoms' charges, and gives any maximum of the density on a bond between two like atoms of a non-metal or metalloid to those atoms.", "Electrons between the atoms, as in an electride, count as an atom's unless the density has a maximum there.", "The values leave out spin–orbit coupling."], "structure": {"cell": {"a": 5.366, "b": 3.125, "c": 5.419, "beta": 109.62}, "sites": [["Hf", "1a", 0, 0, 0], ["Zr", "1f", 0, 0.5, 0.5], ["Ti", "1e", 0.5, 0.5, 0], ["Ti", "1g", 0.5, 0, 0.5], ["N", "2m", 0.2634, 0, 0.7587], ["N", "2n", 0.2604, 0.5, 0.2495]], "relaxed_in": "r²SCAN", "starting_structure": "a calculated one from the Alexandria database"}, "values": {"mean_charges_e": {"Hf": 2.11, "Zr": 1.99, "Ti": 1.79, "N": -1.92}, "mean_basin_volumes_Å3": {"Hf": 10.6, "Zr": 10.9, "Ti": 8.2, "N": 11.9}}, "ground_state": {"method": "r²SCAN", "program": "our DFT code", "energy_above_hull_meV_per_atom": 68, "magnetic_order": "none"}, "run_times": {"this_property": ["Our DFT code, r²SCAN single point with Bader charges (8 atoms, 1,008 k-points): 13 s on 16 vCPUs (AMD EPYC)."]}}